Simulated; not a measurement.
{"formula": "InGaO2", "space_group": "R-3m", "property": "Bader charges", "method": {"name": "r²SCAN, with Bader's analysis of the density", "program": "our DFT code", "known_error": "In our tests on over 100 crystals, our DFT code's and VASP's mean charges of an element differed by 0.01 e in the median, and by about 0.3 e at most, in perchlorates, where our DFT code's match a calculation with all the electrons."}, "notes": ["A Bader charge is not an oxidation state: in a salt it's usually smaller, and in an alloy it also counts how the atoms share the space.", "Our own script averages the atoms' charges, and gives any maximum of the density on a bond between two like atoms of a non-metal or metalloid to those atoms.", "Electrons between the atoms, as in an electride, count as an atom's unless the density has a maximum there."], "caution": "The crystal's structure or ground state is in some doubt; see the notes after the results.", "values": {"mean_charges_e": {"In": 0.66, "Ga": 1.98, "O": -1.32}, "mean_basin_volumes_Å3": {"In": 19.3, "Ga": 7.1, "O": 12.1}}, "structure": {"cell": {"a": 2.988, "c": 19.594}, "sites": [["In", "3a", 0, 0, 0], ["Ga", "3b", 0, 0, 0.5], ["O", "6c", 0, 0, 0.1151]], "relaxed_in": "r²SCAN", "starting_structure": "a calculated one from the Alexandria database"}, "ground_state": {"method": "r²SCAN", "program": "our DFT code", "energy_above_hull_meV_per_atom": 49, "magnetic_order": "none"}, "notes_on_the_results": {"notes": ["The remaining notes are on the crystal's structure and ground state.", "The ground state's bands, in r²SCAN, touch or overlap only slightly, and that functional can close a real gap."]}, "run_times": {"this_property": ["Our DFT code, r²SCAN single point with Bader charges (4 atoms, 800 k-points): 5 s on 4 vCPUs (AMD EPYC)."]}}